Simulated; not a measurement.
{"formula": "Sr2CaPd3Sb4", "space_group": "P-4m2", "property": "Bader charges", "method": {"name": "r²SCAN+rVV10, with Bader's analysis of the density", "program": "our DFT code", "known_error": "In our tests on over 100 crystals, our DFT code's and VASP's mean charges of an element differed by 0.01 e in the median, and by about 0.3 e at most, in perchlorates, where our DFT code's match a calculation with all the electrons."}, "notes": ["Sites are numbered by element in the order of the structure's list, and are given only where an element's atoms differ by 0.05 e or more.", "A Bader charge is not an oxidation state: in a salt it's usually smaller, and in an alloy it also counts how the atoms share the space.", "Our own script averages the atoms' charges, and gives any maximum of the density on a bond between two like atoms of a non-metal or metalloid to those atoms.", "Electrons between the atoms, as in an electride, count as an atom's unless the density has a maximum there.", "The values leave out spin–orbit coupling."], "structure": {"cell": {"a": 4.609, "c": 11.885}, "sites": [["Sr", "2g", 0, 0.5, 0.2656], ["Ca", "1a", 0, 0, 0], ["Pd", "1b", 0.5, 0.5, 0], ["Pd", "2g", 0, 0.5, 0.6186], ["Sb", "1c", 0.5, 0.5, 0.5], ["Sb", "1d", 0, 0, 0.5], ["Sb", "2g", 0, 0.5, 0.843]], "relaxed_in": "r²SCAN+rVV10", "starting_structure": "a calculated one from the Alexandria database"}, "values": {"mean_charges_e": {"Sr": 1.43, "Ca": 1.34, "Pd": -0.73, "Sb": -0.51}, "charges_of_unlike_sites_e": {"Sb1": 0.02, "Sb2": 0.04, "Sb3": -1.04}, "mean_basin_volumes_Å3": {"Sr": 20.3, "Ca": 13.9, "Pd": 24.6, "Sb": 31.0}}, "ground_state": {"method": "r²SCAN+rVV10", "program": "our DFT code", "energy_above_hull_meV_per_atom": 89, "magnetic_order": "none"}, "run_times": {"this_property": ["Our DFT code, r²SCAN+rVV10 single point with Bader charges (10 atoms, 384 k-points): 34 s on 4 vCPUs (AMD EPYC)."]}}